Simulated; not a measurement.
{"formula": "CaMg3Si4O12", "space_group": "C2", "property": "Seebeck coefficient against doping and temperature", "of": {"carriers": "electrons"}, "method": {"name": "Boltzmann equation at a constant relaxation time, on r²SCAN's bands with spin–orbit coupling", "program": "The DFT code and BoltzTraP2 26.3.1", "known_error": "In our only tests with gaps over 1 eV in r²SCAN, on three oxides and TiCoSb, whose gaps reach 2.2 eV, it fell short of all 14 measured coefficients, typically by a third."}, "notes": ["BoltzTraP2 interpolated the bands from 221 k-points that symmetry leaves distinct, and misses further points near the edges by about 1 meV.", "Each mass is that of one parabolic band with as many electrons and the same conductivity or Seebeck coefficient.", "The values without an axis are for grains of all orientations side by side. In so low a symmetry the axes are the conductivity's principal ones, which are found anew at each doping and temperature.", "While one sign of carrier conducts, the coefficient depends on how the relaxation time changes with energy, and not on its length. The second set of values has scattering in proportion to the density of states, which in doped crystals missed measurements by more, nearly always falling short, and sometimes had the wrong sign.", "The highest power factor is sought among the dopings of 10¹⁷ to 10²¹ per cm³ that give the coefficient the carriers' own sign, and leave the Fermi level within 0.5 eV of the gap.", "Doping only moves the Fermi level in the static crystal's bands, which is crude at 10²¹ per cm³. Phonon drag and polarons are left out, and whether the crystal can be so doped or so heated isn't calculated.", "The remaining notes are on the crystal's structure and ground state.", "The gap in r²SCAN is typically 20 to 30% too narrow, by our tests."], "caution": "Some of these results are doubtful; see the notes after them.", "values": {"net_doping_per_cm3": [1e+18, 1e+19, 1e+20, 1e+21], "seebeck_coefficient_microvolt_per_K": {"300 K": [-396, -206, -65, null], "600 K": [-486, -290, -118, null], "900 K": [-539, -343, -160, null]}, "seebeck_coefficient_with_scattering_by_density_of_states_microvolt_per_K": {"300 K": [-346, -163, -41, null], "600 K": [-437, -243, -82, null], "900 K": [-489, -293, -116, null]}, "seebeck_coefficient_by_axis_microvolt_per_K": {"best conducting": {"300 K": [-396, -206, -65, null], "600 K": [-486, -291, -119, null], "900 K": [-540, -343, -160, null]}, "second": {"300 K": [-395, -206, -64, null], "600 K": [-486, -290, -118, null], "900 K": [-539, -342, -160, null]}, "third": {"300 K": [-395, -206, -65, null], "600 K": [-486, -290, -118, null], "900 K": [-539, -342, -160, null]}}, "conductivity_over_relaxation_time_1e18_per_ohm_m_s": {"300 K": [0.059, 0.59, 5.6, null], "600 K": [0.058, 0.57, 5.5, null], "900 K": [0.056, 0.56, 5.4, null]}, "conductivity_over_relaxation_time_by_axis_1e18_per_ohm_m_s": {"best conducting": {"300 K": [0.062, 0.62, 5.9, null], "600 K": [0.06, 0.6, 5.8, null], "900 K": [0.059, 0.58, 5.7, null]}, "second": {"300 K": [0.059, 0.59, 5.6, null], "600 K": [0.057, 0.57, 5.5, null], "900 K": [0.055, 0.55, 5.4, null]}, "third": {"300 K": [0.057, 0.57, 5.4, null], "600 K": [0.055, 0.55, 5.3, null], "900 K": [0.054, 0.54, 5.2, null]}}, "fermi_level_above_the_conduction_band_bottom_eV": {"300 K": [-0.05, 0.02, 0.16, null], "600 K": [-0.16, -0.04, 0.15, null], "900 K": [-0.29, -0.11, 0.12, null]}, "conductivity_mass_in_electron_masses": {"300 K": [0.48, 0.48, 0.5, null], "600 K": [0.49, 0.49, 0.51, null], "900 K": [0.5, 0.51, 0.52, null]}, "seebeck_mass_in_electron_masses": {"300 K": [0.47, 0.47, 0.47, null], "600 K": [0.47, 0.47, 0.48, null], "900 K": [0.48, 0.48, 0.48, null]}, "highest_power_factor_over_relaxation_time_1e10_W_per_m_K2_s": {"300 K": 2.8, "600 K": 7.8, "900 K": 14}, "doping_at_that_power_factor_per_cm3": {"300 K": 3e+19, "600 K": 8e+19, "900 K": 1e+20}, "seebeck_coefficient_at_that_power_factor_microvolt_per_K": {"300 K": -129, "600 K": -135, "900 K": -136}, "gap_of_these_bands_eV": 5.67}, "structure": {"cell": {"a": 9.721, "b": 8.889, "c": 5.247, "beta": 107.2}, "sites": [["Ca", "2a", 0, 0.0005, 0], ["Mg", "2a", 0, 0.6086, 0], ["Mg", "2b", 0, 0.447, 0.5], ["Mg", "2b", 0, 0.7966, 0.5], ["Si", "4c", 0.2068, 0.2908, 1.0033], ["Si", "4c", 0.2103, 0.1064, 0.5109], ["O", "4c", 0.1157, 0.6105, 0.3944], ["O", "4c", 0.1199, 0.7896, 0.8969], ["O", "4c", 0.1231, 0.4432, 0.8887], ["O", "4c", 0.1388, 0.9467, 0.4226], ["O", "4c", 0.1476, 0.2179, 0.2443], ["O", "4c", 0.1495, 0.1699, 0.7521]], "relaxed_in": "r²SCAN", "starting_structure": "a calculated one from the Materials Project"}, "ground_state": {"method": "r²SCAN", "program": "dft", "energy_above_hull_meV_per_atom": 16, "magnetic_order": "none"}, "notes_on_the_results": {"notes": ["The bands have a gap of 5.67 eV, against a gap of 5.67 eV without spin–orbit coupling.", "Within 0.3 eV of their bottom, the conduction bands have minima at Γ (one valley).", "A null Seebeck coefficient at one doping is where the Fermi level would lie over 0.5 eV beyond the gap, which wasn't calculated."]}, "run_times": {"this_property": ["r²SCAN+SOC single point with band energies, 3 runs (20 atoms, 45 k-points): from 24 s (bands at 42 k-points) to 79 s (bands at 157 k-points) on 16 vCPUs, summing to 2.4 min.", "BoltzTraP2, band interpolation and Boltzmann transport (20 atoms, 24 bands, 221 irreducible k-points): 10 s on 4 vCPUs (Intel Xeon).", "BoltzTraP2, band interpolation and search for valleys (20 atoms, 24 bands, 221 irreducible k-points): 6 s on 4 vCPUs (Intel Xeon).", "Together these used 39 vCPU-minutes."]}}